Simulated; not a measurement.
{"film": "MoSi2", "face": "hexagonal MoSi₂(10-11)", "precursor": "Mo(N(CH3)2)4", "co_reactants": ["SiH2I2"], "about": "A calculated cycle of thermal atomic layer deposition (ALD), in growth on one face of the film itself, so it says nothing of nucleation on another material. Its values are calculated, and use a measurement only where they say so. The precursor and the process may never have been tried, and volatility wasn't calculated. * marks an adsorbed species, (g) a gas and (s) a solid. Formulas show which atoms are joined, and no multiple bonds.", "caveat": "In rev-vdW-DF2's tests of this slab with Cl, CO and an adatom, a finer k-mesh than the energies' moved an energy of adsorption by up to 0.02 eV (1.5%), a wider cell (where the site was the same) by 0.02 eV (1.3%), and more held layers by 0.03 eV (2.0%), where the percentages are of those energies' mean size. The solid MoSi2 of a cycle's reactions is the usual form, against which this one's static energy is +0.028 eV an atom in rev-vdW-DF2. The film is taken to be this form of the crystal, though it may grow in another, or be amorphous.", "series": ["Thermal ALD on hexagonal MoSi₂(10-11) with SiH2I2, in which the metal's precursor changes", "Thermal ALD on hexagonal MoSi₂(10-11) from Mo(N(CH3)2)4, in which the co-reactant changes", "Thermal ALD from Mo(N(CH3)2)4 and SiH2I2, in which the film or its face changes"], "conditions": "Mo(N(CH3)2)4 at 10 Pa for 2 s, then SiH2I2 at 100 Pa for 10 s, each followed by 5 s in vacuum.", "method": {"slab": "The slab was cut from the crystal at rev-vdW-DF2's lattice (a = 4.612, c = 6.600 Å), and is 6.8 Å thick, with its lowest 45% of atoms held and Si outermost. In rev-vdW-DF2 it had the lowest surface energy, by only 0.7%, of 24 endings of 6 low-index faces that aren't polar, each in its smallest cell, at chemical potentials midway between those of the film's equilibria with its two neighbouring solids.", "dft": "Plane-wave PAW DFT in our DFT code. Each adsorbed fragment and each step was calculated alone on a slab about 11 to 14 Å wide. Learned potentials proposed poses and paths, and rev-vdW-DF2 gave the structures and the adsorbates' harmonic vibrations. r²SCAN+rVV10, optB88-vdW and RPBE are single points on those. optB88-vdW is close kin to rev-vdW-DF2, so their agreement shows little. RPBE has no dispersion, and can leave a molecule unbound on those structures, which acts as a false barrier to its landing, so its kinetics means little for bulky precursors.", "network": "The steps were listed by rule: the loss of each ligand, the scissions of small fragments, chosen transfers of H and of ligands, and the ways to volatile products. A step outside that list may be faster. A metal complex or silane that any of our cycles doses is taken only in the pose in which it lands, even where a step makes it on the face. Some have a form that is lower by 0.2 to about 2 eV, so such a step can be far too slow. A larger ligand breaks down only by the one or two routes that a rough search with the learned potential PET-MAD found easiest, and takes H in one order. That choice matters: for one Ru precursor, adding other cycles' carbon fragments cut the growth 7 to 600 times, and the precursor's own deposition thousands of times.", "rates": "Harmonic transition-state theory, on the adsorbates' own modes less a saddle's lowest, with those under 50 cm⁻¹ raised to that, and ideal gases with their full entropy. There's no tunnelling, and equivalent paths count once. Diffusion and a molecule's landing in its adsorbed state are assumed to have no barrier. An atom joins or leaves a solid, with no barrier, as a bare adatom. On a flat face a lone one usually lies well above the solid, so the last ligand may leave more easily at a real step or island. A metal atom can also do so with one of the face's O, as at a kink, and in a further run with one halogen. Either can give etching, which may or may not be real. Where DFT's layers of a compound film's own elements, or of Al or Zn, gather into islands, atoms also pass straight between those and the solids, which can speed etching as well as growth, though a step's values are a lone adatom's. Other atoms first have to leave theirs.", "simulation": "Our own mean-field rate equations, with 15 sites a nm² and nothing fitted to measurements, ran from the clean face for up to 100 cycles. Residues can go on building up for thousands, so even a growth that isn't marked as still changing may later fall, or stop. By-products never return, one with a metal, Si or B but no C or H leaves no faster than its vapour pressure in that functional allows (where it isn't also a reactant, and the calculated solids and 100 Pa of O2 can make it up; RPBE's is often many powers of ten above the others', and can give false etching), and the face keeps its structure. In a cycle, residues stay on top and block the face, and a solid that their chemical potentials favour is only noted. The precursor was also run by itself, on the steps that all its cycles on this face share, and once more with its metal's carbides, nitrides, oxides and phosphides free to grow and one atomic layer of the film within reach. Any carbon of its own can also become graphite, with no barrier, in a third such run, and in no other. In those three its own O, and its N except on a nitride, are crowded as its other fragments are. No other solid has a surface of its own, so the model can miss the growth of an oxide that ends a real window. The cycles ended sooner only where they repeated exactly, or were very slow to integrate. Any others are marked as still changing if their deposit varied by over 5% plus 0.005 atoms a nm² in the last 30, unless they swing. A swing's mean can depend on the time steps. The metal and each calculated compound of the film's two elements can grow, with no barrier to nucleation or to mixing, though a bare metal atom reaches a compound only through its pure solid, and one atomic layer of the earlier film can react in each cycle, or in the whole of a reactant's run by itself. Many windows rest on that depth. Si or B that nothing takes up stays adsorbed, so its dose limits itself by assumption. Bare foreign adatoms that are under 1e-20 a site name no solid, unless the face also holds islands of them, or bare carbon chains.", "crowding": "A fragment's binding weakens as in DFT's layers of it, or of one with the same two or more atoms other than H, and steeply beyond the densest, which a small cell can make too sharp for a large ligand. Any other, and NH3, is raised by the layer's spreading pressure times its van der Waals footprint, and if it's volatile by at most its binding. Any attraction in DFT's layers is left out, unless single atoms gather into islands. A gas with a calculated vapour pressure counts as volatile above 1e-4 Pa, a sharp switch that can itself start or stop the growth. Only this cycle's own layers lend their curves, so another cycle on this face may crowd the same fragment differently. A molecule that may lie on top of the layer takes almost no room, so one that evaporates slowly can pile up past a layer. A metal complex's saddle is raised as its reactants are, and any other by the mean of its two sides. There are no hydrogen bonds between unlike species, so NH3 and H2O are hindered too much. In 5678 of our rev-vdW-DF2 calculations of a fragment or a saddle in a layer of another, made after this rule was chosen, the mean rise was 0.52 eV, and 0.80 eV by this rule, whose mean error was 0.50 eV (77% of the rises' mean size). 40% of those layers were of O, CO, Cl or F, and 75% on pure metals. A full layer can jam, since a step's products need their whole size in it, which can give a false lack of growth. Growth can be very sensitive to those sizes: making one residue 7% smaller cut one cycle's a hundredfold, and giving fragments that differ only in H their own sizes, in place of one, moved some onsets by over 200 K, in several functionals alike. The model also assumes that H crowds only H, that bare metal atoms crowd only each other, that a co-reactant's own O, N, halogen, Si, B, Al or Zn species crowd only each other (but for O beside a halide or oxide precursor), and that all the rest crowd each other. In DFT's layers those groups do crowd each other. The assumption stands in for a real layer's defects and for reactions on top of it, so the groups' amounts can add up to more than a real face holds. One further run has a single group. Where a layer was calculated in two cells, and its lone fragment binds more strongly in the wider one than in the narrower, that gain is left out, as is any smaller repulsion."}, "checks_against_measurements": ["This model missed our pass mark against published processes (70% of each outcome right, and temperatures within 50 K, better than guessing their median and 75% in order). So did an earlier version, whose cases guided its changes. It ran at its own doses, on flat faces, and is fitted to no case, but wasn't built blind to any. Growth counted, self-limited or not, at any temperature that the paper tried, unless one foreign solid stayed favoured. The figures are rev-vdW-DF2's. Its new cases are too few for a pass. Of 6 processes that grew the metal, it grew it in 3, but all of those are just old cases with one more dose. In 6 that grew an oxide or a nitride, it grew no metal, but nothing else either. For 7 precursors, its temperatures of decomposition were a mean 219 K from the published ones (42% of the absolute temperature; +162 K with its sign), or 120 K (23%; +40 K) if their carbon can become graphite, against 85 K for guessing their median. Many of the published ones are only upper bounds, and one is disputed. On the old cases, which are no test of the changes, it grew the metal in 19 of the 24 that did (RPBE in 4, and rev-vdW-DF2 in 2 if every adsorbate crowds every other), and wrongly in 3 of the 11 that didn't. It was off by 78 K (16%; +58 K) in 18 lowest reported temperatures of growth, against 47 K for guessing, and by 267 K (50%; +255 K) in 8 of decomposition, or 126 K (24%; +37 K) with graphite, against 86 K. Temperatures outside 50 to 650 °C count as those ends, and without graphite 9 of the 15 precursors didn't decompose below 650 °C. Most of the processes that grew the metal burn the ligands of Ru, Rh or Ir, and none confirms the model's growth from a chloride, or of a silicide or an aluminide.", "The model also missed our pass mark on published processes for Co, Cu, Ni, Pt, W and four nitrides, with no silicide or aluminide among them. They were listed beforehand, but the model was then changed after runs on closely related cycles, and a few weren't calculated. In rev-vdW-DF2 it grew the metal in 13 of 15 that did (7 if every adsorbate crowds every other, and 4 in RPBE), though two of those were only a Cu precursor's own decomposition. The count stayed at 13 until more of nitrogen's steps were added, which made it 14, but that came after these results had been seen, so the gain is no test. It grew the metal in just 2 of 12 more that had been set aside as poorer tests. It grew a conducting nitride in 2 of 10 that did, and only from 450 °C. Of 28 that gave an oxide, another nitride or nothing, it wrongly grew the conductor in 11 (4 with that crowding), and nothing in 14. With O₂ or O₃ as the only co-reactant, all 12 processes of Co, Cu, Ni and W really gave oxides, but it gave the metal in 7. It was off by a mean 122 K (23% of the absolute temperature; +89 K with its sign) in 11 lowest reported temperatures of growth, most of all on the nitrides, against 79 K for guessing their median. In 11 temperatures of decomposition, many only bounds and none on Cu or Ni, it was off by 264 K (51%; +264 K), or 135 K (26%; +84 K) with graphite, against 66 K. Those figures count as 650 °C the 2 that didn't grow below that, and the 7 that didn't decompose (1 with graphite).", "Against the tabulated enthalpies of 26 whole reactions of 12 precursors (halides, carbonyls and RuO₄), for each molecule of precursor, the mean absolute error was 1.57 eV (47% of the mean size) in rev-vdW-DF2, 1.59 (47%) in r²SCAN+rVV10, 1.94 (57%) in optB88-vdW and 1.76 (52%) in RPBE. Every one was too far uphill in every method, so the methods' spread doesn't show this error. VASP repeated three of them in all but RPBE, and was a further 0.05 to 0.36 eV uphill (2% to 13% of the error). In rev-vdW-DF2, 93 differences between them of over 0.3 eV (5.1 on average) were 15% off, and 95% had the right sign. So rev-vdW-DF2 missed our pass mark (0.5 eV and 15%). For 3 that burn two precursors' ligands, the mean absolute error was 5.53 eV (8.9% of the mean size) in rev-vdW-DF2, 4.46 (7.1%) in r²SCAN+rVV10, 5.67 (9.1%) in optB88-vdW and 4.88 (7.8%) in RPBE. So rev-vdW-DF2 missed our pass mark (the same).", "Against 15 barriers of small molecules on Ru, Rh, Ir and NiAl, derived from measurements (three are those of functionals that match molecular beams, one of them RPBE), the mean absolute error was 0.41 eV (46% of the mean size) in rev-vdW-DF2, 0.50 (55%) in r²SCAN+rVV10, 0.35 (39%) in optB88-vdW and 0.16 (18%) in RPBE. On average rev-vdW-DF2 put the 7 from the gas 0.56 eV (77%) too low, the 5 splittings on the surface 0.29 eV (31%) too low and the 3 recombinations 0.28 eV (22%) too high. In rev-vdW-DF2, 29 differences between them of over 0.2 eV (0.87 on average) were 58% off, and 86% had the right sign. So rev-vdW-DF2 missed our pass mark (0.2 eV and 25%, with differences under 50% off and 85% right in sign). RPBE met it. Trends between faces are barely tested. No measured case had a halogen, a precursor or a large ligand, or was on Mo or a silicide.", "Against 9 binding energies of H, O and small molecules on Ru, Rh and Ir, derived from measurements, the mean absolute error was 0.33 eV (29% of the mean size) in rev-vdW-DF2, 0.49 (43%) in r²SCAN+rVV10, 0.33 (29%) in optB88-vdW and 0.29 (25%) in RPBE. In rev-vdW-DF2, all of them were too strong. RPBE's error is mostly that of NH₃ and two alkanes, which it binds too weakly or not at all. In rev-vdW-DF2, 7 differences between them of over 0.2 eV (0.61 on average) were 25% off, and 100% had the right sign. So rev-vdW-DF2 missed our pass mark (0.2 eV and 25%, with differences under 50% off and 85% right in sign). Trends between faces are barely tested. No measured case had a halogen, a precursor or a large ligand, or was on Mo or a compound."], "this_network": {"fragments": 76, "steps": {"with a saddle": 105, "with no saddle on their lowest proposed path": 9, "with an estimated top": 4, "dropped, since a fragment of theirs falls apart by itself": 1}, "layers": 17}, "how_steps_are_given": "Each functional's list is the reaction energy and the barrier (electronic, in eV), and log10 of the rate constant per second at 200, 300 and 400 °C. All are for the bare face, and count from reactants that lie apart, so crowding changes them. A rate is the constant times each reactant's coverage, and a landing's is for one site at its dose's pressure. The bonds and the prefactor are rev-vdW-DF2's, and the prefactor goes with the electronic barrier at 300 °C. The lists of fastest steps rank only scissions, chosen transfers and desorption, and not additions or most other reverse steps, which may be faster.", "cycle": {"simulation": "rev-vdW-DF2's at 50 °C", "outcome": "self-limited growth, off the film's composition", "its last cycle's balance for each Mo atom, to two figures, without traces but with side reactions, which an endless supply of gas can make huge": "Mo(N(CH3)2)4(g) → Mo(s) + 1.9 HN(CH3)2(g) + 2.1 CH3NCH2(g) + 0.11 H2(g)", "route": "One closed route along that cycle's net flows, for one unit of Mo. Others run beside it, so its net reaction needn't be the balance. On balance this route takes up no SiH2I2.", "net": {"reaction": "Mo(N(CH3)2)4(g) → Mo(s) + 2 HN(CH3)2(g) + 2 CH3NCH2(g)", "electronic energy, and free energy at 200, 300 and 400 °C with each gas at 1 bar, in eV": {"rev-vdW-DF2": [0.79, -1.6, -2.07, -2.53], "r²SCAN+rVV10": [0.97, -1.43, -1.9, -2.36], "optB88-vdW": [1.02, -1.37, -1.84, -2.3], "RPBE": [0.09, -2.31, -2.78, -3.24]}, "agreement": "The functionals agree on the sign at 300 °C, where they differ by up to 0.94 eV, or 44% of its mean size.", "by_other_methods": {"about": "Enthalpy at 298 K, partly from measurement. The gases and the solid's free atoms are in each method, in Gaussians, with rev-vdW-DF2's vibrations. It has no spin–orbit coupling, whose lowering of a heavy atom would put deposition further downhill. No rate or simulation uses it. Against the tabulated enthalpies of 12 reductions of gaseous halides and oxides by H₂, the mean absolute error was 0.46 eV (20% of the mean size) in ωB97M-V, 0.55 (23%) in ωB97M(2) and 0.35 (15%) in CCSD(T). So ωB97M-V missed our pass mark (0.5 eV and 15%). On the 26 reactions by which the slabs' methods were checked, the mean absolute error was 0.72 eV (21% of the mean size) in ωB97M-V, 0.85 (25%) in ωB97M(2) and 0.32 (9.4%) in CCSD(T). On the 3 that burn ligands, the mean absolute error was 1.68 eV (2.7% of the mean size) in ωB97M-V, 1.68 (2.7%) in ωB97M(2) and 0.32 (2.1%) in CCSD(T) (on the 1 that gave a value). No scored case had Rh or Ir.", "enthalpy_at_25_°C_eV": {"CCSD(T)": -0.06, "ωB97M-V": -0.29, "ωB97M(2)": 0.18}}}, "doses": [{"dose": "Mo(N(CH3)2)4", "sum": "Mo(N(CH3)2)4(g) → Mo(N(CH3)2)* + HN(CH3)2(g) + 2 CH3NCH2(g) + H*", "steps": [{"step": "Mo(N(CH3)2)4(g) → Mo(N(CH3)2)4*", "rev-vdW-DF2": [-2.5, 0.0, 3.7, 3.6, 3.6], "r²SCAN+rVV10": [-2.89, 0.0, 3.7, 3.6, 3.6], "optB88-vdW": [-2.49, 0.0, 3.7, 3.6, 3.6], "RPBE": [0.35, 0.35, -12.0, -11.0, -10.2]}, {"step": "Mo(N(CH3)2)4* → Mo(N(CH3)2)3* + N(CH3)2*", "note": "In DFT further bonds parted beyond its top.", "rev-vdW-DF2": [-1.49, 0.11, 12.0, 12.1, 12.3], "r²SCAN+rVV10": [-1.71, 0.1, 12.1, 12.2, 12.4], "optB88-vdW": [-1.37, 0.11, 11.9, 12.1, 12.2], "RPBE": [-1.63, 0.03, 12.9, 12.9, 12.9], "bonds_at_the_saddle": "Mo–N 2.98 Å", "log10_prefactor": 13.1}, {"step": "Mo(N(CH3)2)3* → Mo(N(CH3)2)2* + N(CH3)2*", "rev-vdW-DF2": [-1.12, 0.07, 11.9, 12.0, 12.1], "r²SCAN+rVV10": [-0.97, 0.12, 11.4, 11.6, 11.8], "optB88-vdW": [-1.09, 0.06, 12.0, 12.1, 12.2], "RPBE": [-1.15, 0.0, 13.0, 13.1, 13.1], "bonds_at_the_saddle": "Mo–N 2.87 Å", "log10_prefactor": 12.6}, {"step": "Mo(N(CH3)2)2* → Mo(CH3NCH2)(N(CH3)2)* + H*", "times": "2", "rev-vdW-DF2": [-0.02, 0.88, 5.0, 6.4, 7.5], "r²SCAN+rVV10": [-0.13, 0.85, 5.4, 6.7, 7.7], "optB88-vdW": [0.02, 0.99, 3.9, 5.5, 6.7], "RPBE": [-0.12, 0.77, 6.2, 7.4, 8.3], "bonds_at_the_saddle": "C–H 1.57 Å", "log10_prefactor": 14.2}, {"step": "Mo(CH3NCH2)(N(CH3)2)* → Mo(N(CH3)2)* + CH3NCH2*", "times": "2", "note": "Its top isn't a converged saddle, but is held where a learned potential's was.", "rev-vdW-DF2": [-0.33, 0.18, 10.7, 11.0, 11.2], "r²SCAN+rVV10": [-0.5, 0.11, 11.4, 11.6, 11.7], "optB88-vdW": [-0.38, 0.14, 11.2, 11.4, 11.5], "RPBE": [-0.31, 0.08, 11.7, 11.8, 11.9], "log10_prefactor": 12.6}, {"step": "Mo(N(CH3)2)* + N(CH3)2* → Mo(N(CH3)2)2*", "note": "Its top isn't a converged saddle, but is held where a learned potential's was.", "rev-vdW-DF2": [0.24, 0.66, 5.4, 6.6, 7.5], "r²SCAN+rVV10": [0.42, 0.81, 3.8, 5.3, 6.4], "optB88-vdW": [0.2, 0.61, 6.0, 7.1, 7.9], "RPBE": [0.55, 0.77, 4.3, 5.7, 6.7], "log10_prefactor": 12.5}, {"step": "N(CH3)2* + H* → HN(CH3)2*", "rev-vdW-DF2": [0.26, 1.16, 1.7, 3.8, 5.3], "r²SCAN+rVV10": [0.35, 1.31, 0.1, 2.5, 4.2], "optB88-vdW": [0.25, 1.15, 1.8, 3.9, 5.4], "RPBE": [0.13, 0.99, 3.6, 5.3, 6.6], "bonds_at_the_saddle": "N–H 1.44 Å", "log10_prefactor": 14.0}, {"step": "HN(CH3)2* → HN(CH3)2(g)", "rev-vdW-DF2": [1.27, 1.27, 4.7, 6.8, 8.3], "r²SCAN+rVV10": [1.4, 1.4, 3.4, 5.7, 7.4], "optB88-vdW": [1.28, 1.28, 4.6, 6.8, 8.2], "RPBE": [0.43, 0.43, 13.0, 13.1, 13.1], "log10_prefactor": 18.0}, {"step": "CH3NCH2* → CH3NCH2(g)", "times": "2", "rev-vdW-DF2": [1.97, 1.97, -1.7, 1.8, 4.2], "r²SCAN+rVV10": [2.22, 2.22, -4.4, -0.5, 2.3], "optB88-vdW": [1.99, 1.99, -1.9, 1.6, 4.1], "RPBE": [0.94, 0.94, 9.3, 10.8, 11.9], "log10_prefactor": 19.1}]}, {"dose": "SiH2I2", "sum": "Mo(N(CH3)2)* + H* → Mo(s) + HN(CH3)2(g)", "steps": [{"step": "Mo(N(CH3)2)* → Mo* + N(CH3)2*", "rev-vdW-DF2": [0.43, 0.83, 3.0, 4.6, 5.7], "r²SCAN+rVV10": [0.62, 0.86, 2.7, 4.3, 5.5], "optB88-vdW": [0.43, 0.82, 3.2, 4.7, 5.8], "RPBE": [0.76, 1.03, 0.9, 2.8, 4.2], "bonds_at_the_saddle": "Mo–N 3.19 Å", "log10_prefactor": 11.9}, {"step": "N(CH3)2* + H* → HN(CH3)2*", "values": "as above"}, {"step": "HN(CH3)2* → HN(CH3)2(g)", "values": "as above"}, {"step": "Mo* → Mo(s)", "reaction_energy_eV": {"rev-vdW-DF2": -1.06, "r²SCAN+rVV10": -1.18, "optB88-vdW": -0.98, "RPBE": -0.94}}]}]}, "competing_reactions": {"fastest_steps_of_each_reactant_and_ligand": {"Mo(N(CH3)2)4*": [{"step": "Mo(N(CH3)2)4* → Mo(N(CH3)2)3* + N(CH3)2*", "values": "as above"}, {"step": "Mo(N(CH3)2)4* + H* → Mo(N(CH3)2)3* + HN(CH3)2*", "note": "Its top isn't a converged saddle, but is held where a learned potential's was. In DFT further bonds parted beyond its top.", "rev-vdW-DF2": [-1.23, 1.03, 5.1, 6.9, 8.2], "r²SCAN+rVV10": [-1.36, 1.28, 2.4, 4.7, 6.3], "optB88-vdW": [-1.12, 1.02, 5.1, 6.9, 8.2], "RPBE": [-1.5, 0.96, 5.9, 7.5, 8.7], "log10_prefactor": 15.9}, {"step": "Mo(N(CH3)2)4* → Mo(CH3NCH2)(N(CH3)2)3* + H*", "rev-vdW-DF2": [-0.44, 1.08, 4.8, 6.6, 7.8], "r²SCAN+rVV10": [-0.62, 1.26, 2.9, 4.9, 6.4], "optB88-vdW": [-0.39, 0.97, 6.0, 7.5, 8.6], "RPBE": [-0.34, 0.69, 8.9, 10.0, 10.7], "bonds_at_the_saddle": "C–H 1.71 Å", "log10_prefactor": 16.0}, {"step": "Mo(N(CH3)2)4* → Mo(N(CH3)2)4(g)", "rev-vdW-DF2": [2.5, 2.5, -1.8, 2.5, 5.6], "r²SCAN+rVV10": [2.89, 2.89, -5.9, -0.8, 2.7], "optB88-vdW": [2.49, 2.49, -1.6, 2.7, 5.7], "RPBE": [-0.35, 0.0, 13.0, 13.1, 13.1], "log10_prefactor": 24.6}], "SiH2I2*": [{"step": "SiH2I2* → SiH2I2(g)", "rev-vdW-DF2": [0.64, 0.64, 10.6, 11.6, 12.2], "r²SCAN+rVV10": [0.63, 0.63, 10.6, 11.6, 12.3], "optB88-vdW": [0.73, 0.73, 9.6, 10.7, 11.5], "RPBE": [-0.24, 0.0, 13.0, 13.1, 13.1], "log10_prefactor": 17.2}, {"step": "SiH2I2* → SiHI2* + H*", "note": "In DFT further bonds parted beyond its top.", "rev-vdW-DF2": [-1.22, 0.18, 10.5, 10.8, 11.0], "r²SCAN+rVV10": [-1.42, 0.21, 10.2, 10.6, 10.8], "optB88-vdW": [-1.01, 0.22, 10.1, 10.4, 10.7], "RPBE": [-0.73, 0.31, 9.1, 9.7, 10.1], "bonds_at_the_saddle": "Si–H 1.52 Å", "log10_prefactor": 12.4}, {"step": "SiH2I2* → SiH2I* + I*", "rev-vdW-DF2": [-1.32, 0.34, 8.9, 9.6, 10.0], "r²SCAN+rVV10": [-1.54, 0.36, 8.8, 9.4, 9.9], "optB88-vdW": [-1.16, 0.41, 8.3, 9.0, 9.5], "RPBE": [-0.86, 0.63, 5.9, 7.0, 7.8], "bonds_at_the_saddle": "I–Si 2.70 Å", "log10_prefactor": 12.6}], "N(CH3)2*": [{"step": "N(CH3)2* → CH3NCH2* + H*", "rev-vdW-DF2": [-0.11, 1.08, 3.0, 4.8, 6.0], "r²SCAN+rVV10": [-0.21, 1.1, 2.9, 4.7, 5.9], "optB88-vdW": [-0.16, 1.04, 3.5, 5.2, 6.4], "RPBE": [0.12, 1.12, 2.7, 4.5, 5.8], "bonds_at_the_saddle": "C–H 1.63 Å", "log10_prefactor": 14.3}]}, "the_precursor_alone": {"about": "One dose and purge of the precursor on the clean face at 400 °C, in rev-vdW-DF2's simulation.", "gases_given_off_less_taken_up_per_nm2": {"CH3NCH2(g)": 66000, "HN(CH3)2(g)": 53000, "C2H4(g)": 97, "NH3(g)": 75, "HCN(g)": 45}, "left_on_each_nm2": {"N*": 5.8, "C*": 0.085}, "one_of_its_routes": "Mo(N(CH3)2)4(g) → Mo(s) + 2 HN(CH3)2(g) + 2 CH3NCH2(g)", "steps": [{"step": "Mo(N(CH3)2)4(g) → Mo(N(CH3)2)4*", "values": "as above"}, {"step": "Mo(N(CH3)2)4* → Mo(N(CH3)2)3* + N(CH3)2*", "values": "as above"}, {"step": "Mo(N(CH3)2)3* → Mo(N(CH3)2)2* + N(CH3)2*", "values": "as above"}, {"step": "Mo(N(CH3)2)2* → Mo(CH3NCH2)(N(CH3)2)* + H*", "values": "as above"}, {"step": "Mo(CH3NCH2)(N(CH3)2)* → Mo(N(CH3)2)* + CH3NCH2*", "values": "as above"}, {"step": "Mo(N(CH3)2)* → Mo* + N(CH3)2*", "values": "as above"}, {"step": "N(CH3)2* → CH3NCH2* + H*", "values": "as above"}, {"step": "N(CH3)2* + H* → HN(CH3)2*", "times": "2", "values": "as above"}, {"step": "HN(CH3)2* → HN(CH3)2(g)", "times": "2", "values": "as above"}, {"step": "CH3NCH2* → CH3NCH2(g)", "times": "2", "values": "as above"}, {"step": "Mo* → Mo(s)", "values": "as above"}]}, "by_thermodynamics": {"about": "Each reactant's most favourable overall reaction by itself or with the film, whatever its rate, among the calculated solids and this network's gases, by rev-vdW-DF2's free energy at 300 °C.", "Mo(N(CH3)2)4": {"reaction": "3/2 MoSi2(s) + Mo(N(CH3)2)4(g) → Si3N4(s) + 5/2 MoC(s) + H2(g) + 11/2 CH4(g)", "electronic energy, and free energy at 200, 300 and 400 °C with each gas at 1 bar, in eV": {"rev-vdW-DF2": [-10.64, -14.17, -14.76, -15.35], "r²SCAN+rVV10": [-11.42, -14.95, -15.54, -16.13], "optB88-vdW": [-11.18, -14.71, -15.3, -15.88], "RPBE": [-9.07, -12.6, -13.19, -13.77]}, "agreement": "The functionals agree on the sign at 300 °C, where they differ by up to 2.35 eV, or 16% of its mean size."}, "SiH2I2": {"reaction": "SiH2I2(g) → 1/2 Si(s) + 1/2 SiI4(g) + H2(g)", "electronic energy, and free energy at 200, 300 and 400 °C with each gas at 1 bar, in eV": {"rev-vdW-DF2": [-0.11, -0.29, -0.32, -0.35], "r²SCAN+rVV10": [-0.06, -0.24, -0.27, -0.3], "optB88-vdW": [-0.1, -0.27, -0.3, -0.34], "RPBE": [0.06, -0.11, -0.14, -0.17]}, "agreement": "The functionals agree on the sign at 300 °C, where they differ by up to 0.18 eV, or 70% of its mean size."}}, "decomposition_in_the_gas": {"method": "Single points in Gaussian bases in our DFT code, on PBE0-D3(BJ) structures, for the single steps that a search with the learned potential OrbMol-v2 found likeliest. Saddles have transition-state theory's rates, and bonds that break without one a ceiling, from rejoining at every collision. The rates are for 10 Pa of the vapour in 100 Pa of N2, and are forward ones alone, so less is lost where the products rejoin. Surfaces, chains and routes of several steps aren't counted, and can be far faster. Against 5 measured rates of silanes' and aluminium alkyls' eliminations at high pressure, the rates were off by a mean factor of 18.1 in ωB97M-V, 19.8 in PBE0-D3(BJ) and 86.0 in r²SCAN-D4. As free-energy barriers, in ωB97M-V, 8 differences between them of over 0.2 eV (0.68 on average) were 29% off, and 100% had the right sign. So ωB97M-V missed our pass mark (tenfold, with differences under 50% off and 85% right in sign). No transition metal's rate was checked, nor the slowing at low pressure. These rates aren't in the simulation.", "Mo(N(CH3)2)4": {"fastest_at_400_°C": "Mo(N(CH3)2)4 → Mo(N(CH3)2)3(CH3N) + CH3", "log10 of a ceiling on the calculated channels' forward rate per second at 200, 300 and 400 °C": {"ωB97M-V": [-1.0, 2.5, 5.1], "PBE0-D3(BJ)": [0.7, 4.1, 6.2], "r²SCAN-D4": [4.8, 6.6, 6.8], "ωB97M(2)": [0.7, 4.1, 6.2]}}, "SiH2I2": {"fastest_at_400_°C": "SiH2I2 → SiHI + HI", "log10 of the calculated channels' forward rate per second at 200, 300 and 400 °C": {"ωB97M-V": [-13.2, -8.7, -5.7], "PBE0-D3(BJ)": [-14.2, -9.5, -6.2], "r²SCAN-D4": [-14.1, -9.3, -6.1], "ωB97M(2)": [-13.8, -9.3, -6.1], "CCSD(T)": [-13.5, -9.0, -5.8]}}}}, "simulated_growth": {"about": "Simulated every 25 °C. Growth is the metal's atoms a nm² in the last cycle, and counts from 0.15. It's unlimited, as in chemical vapour deposition, if it's over 30 or if a dose of the precursor by itself still deposits over a quarter as much after 200 to 1,900 s of it, on the shared steps, which lack any traps or routes that this cycle's add. That deposit may then still be changing, by tenfold or more. What one reactant deposits otherwise is named at about that share, and etching is a net loss of the metal. Such rates assume an endless supply of gas. Self-limited growth needn't be saturated, since the cycle may clear the residues that stop a reactant by itself. A window is where growth is self-limited, the metal's share of the deposit is within 9 at.% of the film's, the precursor doesn't go on depositing with its residues, and no foreign solid is named. One is named only if it's favoured at the end of every dose (in unlimited growth, of the precursor's), among the elements and the incomplete set of compounds, nearly all binary, that were calculated. The face also has to hold over one atom a nm² of each of its foreign elements, even if only in whole ligands, so a solid may be favoured within a window too. Of several, the one that gains most for each of its atoms is named, though another may be more stable. All four functionals put every checked deposition from a halide, a carbonyl or RuO4 too far uphill, by about half of its enthalpy's mean size, so a lack of growth, or etching, may be false even where they agree.", "doubt": "Any metal from the precursor by itself grows at this compound face's rates, though it would soon cover the face, so such growth may be false. The precursor's carbon has no sink in the model's main runs, so any that stays shuts the face, and limits the growth by assumption. A lack of deposition by the precursor alone, or a window's upper end, is therefore no sign that it's stable. In the other limit, if its carbon can also become graphite with no barrier, which may be too easy, the precursor alone first goes on depositing at 50 °C in rev-vdW-DF2. Only bare C atoms and chains become graphite, so any other fragments can jam the face, and delay that by over 100 K. Near or below the simulated amounts of I* and N*, DFT's layers rebuild the face or react, so their saturation is unsure, and a real face may go on reacting.", "rev-vdW-DF2": {"outcomes": {"50 °C": "self-limited growth, off the film's composition", "75 to 175 °C": "unlimited growth, off the film's composition, with solid MoC favoured", "200 °C": "unlimited growth, off the film's composition, with solid Mo2C favoured", "225 to 250 °C": "unlimited growth, off the film's composition", "275 to 325 °C": "unlimited growth, off the film's composition, with solid Mo2C favoured", "375 to 450 °C": "unlimited growth, off the film's composition, with solid MoC favoured; the precursor by itself deposits more if its residues can form Mo2N", "475 °C": "unlimited growth, with solid MoN favoured; a dose converts or removes nearly all of the main solid within reach, so the amounts may depend on that assumed depth; the precursor by itself deposits more if its residues can form Mo2N", "500 °C": "unlimited growth, with solid Mo2N favoured; a dose converts or removes nearly all of the main solid within reach, so the amounts may depend on that assumed depth; the precursor by itself deposits more if its residues can form Mo2N", "525 to 600 °C": "unlimited growth, with solid Mo2N favoured; the precursor by itself deposits more if its residues can form Mo2N"}, "°C": [100, 150, 200, 250, 300, 350, 400], "Si in a cycle": [0]}, "r²SCAN+rVV10": {"°C": [100, 150, 200, 250, 300, 350, 400], "Si in a cycle": [0, 0, 0.0096]}, "optB88-vdW": {"°C": [100, 150, 200, 250, 300, 350, 400], "Si in a cycle": [0], "still_changing_in_the_last_cycle": "350 °C"}, "RPBE": {"outcomes": {"50 to 650 °C": "no growth of MoSi2"}, "°C": [100, 150, 200, 250, 300, 350, 400], "Mo in a cycle": [0, 0, 0, 0, 0, 0, 0], "Si in a cycle": [0, 0, 0, 0, 0, 0, 0], "Mo from the precursor alone, with no sink for its carbon": [0, 0, 0, 0, 0, 0, 0], "Mo from the precursor alone, if its residues can form solids, and its carbon graphite, with no barrier": [0, 0, 0, 0, 0, 0, 0], "still_changing_in_the_last_cycle": "550 to 575 °C", "C left in broken ligands by its first dose": [0, 0, 0, 0, 0, 0, 0]}, "rev-vdW-DF2, if a metal atom can join or leave the film with one halogen, as at a kink": {"50 °C": "self-limited growth, off the film's composition", "75 to 175 °C": "unlimited growth, off the film's composition, with solid MoC favoured", "200 °C": "unlimited growth, off the film's composition, with solid Mo2C favoured", "225 to 250 °C": "unlimited growth, off the film's composition", "275 to 325 °C": "unlimited growth, off the film's composition, with solid Mo2C favoured", "375 to 450 °C": "unlimited growth, off the film's composition, with solid MoC favoured; the precursor by itself deposits more if its residues can form Mo2N", "475 °C": "unlimited growth, with solid MoN favoured; a dose converts or removes nearly all of the main solid within reach, so the amounts may depend on that assumed depth; the precursor by itself deposits more if its residues can form Mo2N", "500 °C": "unlimited growth, with solid Mo2N favoured; a dose converts or removes nearly all of the main solid within reach, so the amounts may depend on that assumed depth; the precursor by itself deposits more if its residues can form Mo2N", "525 to 600 °C": "unlimited growth, with solid Mo2N favoured; the precursor by itself deposits more if its residues can form Mo2N"}}, "one_simulated_cycle": {"about": "Cycle 100 of rev-vdW-DF2's simulation at 50 °C, on each nm². Only the largest amounts are given.", "doses": [{"dose": "Mo(N(CH3)2)4", "gases_given_off_less_taken_up": {"CH3NCH2(g)": 3.6, "HN(CH3)2(g)": 1.9, "Mo(N(CH3)2)4(g)": -1.7, "H2(g)": 0.18}, "left_after_its_purge": {"H*": 15, "I*": 5.7, "Mo(N(CH3)2)*": 1.5, "N(CH3)2*": 1.1, "Mo(N(CH3)2)2*": 0.43}, "change_in_solids": {"Mo(s)": 0.36}}, {"dose": "SiH2I2", "gases_given_off_less_taken_up": {"HN(CH3)2(g)": 1.3, "H2(g)": 0.0072}, "left_after_its_purge": {"H*": 14, "I*": 5.7, "N(CH3)2*": 1.5, "Mo(N(CH3)2)*": 0.61}, "change_in_solids": {"Mo(s)": 1.4}}]}, "simulated_window_up_to_400_°C": {"rev-vdW-DF2": "none", "r²SCAN+rVV10": "none", "optB88-vdW": "none", "RPBE": "none", "agreement": "No functional has one.", "rev-vdW-DF2, if every adsorbate crowds every other": "none", "rev-vdW-DF2, if a metal atom can join or leave the film with one halogen, as at a kink": "none", "self-limited growth, without the window's other conditions": {"rev-vdW-DF2": "50 °C", "r²SCAN+rVV10": "none", "optB88-vdW": "none", "RPBE": "none"}}}